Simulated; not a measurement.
{"formula": "P2Se5", "space_group": "P2_1/c", "property": "the gap and the moments in a hybrid functional", "method": {"name": "a hybrid functional, starting from the crystal as relaxed in r²SCAN+rVV10", "program": "dft", "settings": {"hybrid": "r2SCANh"}, "run_in": "r²SCANh", "as_run": ["The DFT code calculated the crystal as relaxed in r²SCAN+rVV10, with no atom moved, in r²SCANh, which has 10% exact exchange at every range, with the rest of exchange and correlation from r²SCAN."], "in_general": "Bands and any moments are made self-consistent in the hybrid from the ground state's magnetic order, with atoms held and without spin–orbit coupling. The less a crystal screens, the more exact exchange it needs. In our tests against 125 nonmagnetic solids' measured gaps, HSE06 was mostly nearer where PBE0 gave under 5 eV, which averaged 0.5 too wide. PBE0 was nearer above. Beyond 6.5 eV both fell short. The DFT code gives the levels and the moments, and our own scripts find the band edges among them."}, "notes": ["The DFT code calculated the crystal as relaxed in r²SCAN+rVV10, with no atom moved, in r²SCANh, which has 10% exact exchange at every range, with the rest of exchange and correlation from r²SCAN."], "values": {"band_gap_by_r²SCANh_in_eV": 1.93}, "structure": {"cell": {"a": 6.954, "b": 20.427, "c": 5.768, "beta": 113.88}, "sites": [["P", "4e", 0.2228, 0.0475, 0.2989], ["P", "4e", 0.2289, 0.1661, 0.7131], ["Se", "4e", 0.0563, 0.692, 0.1417], ["Se", "4e", 0.0667, 0.6058, 0.432], ["Se", "4e", 0.2303, 0.055, 0.693], ["Se", "4e", 0.4906, 0.6916, 0.872], ["Se", "4e", 0.4885, 0.6053, 0.157]], "relaxed_in": "r²SCAN+rVV10", "starting_structure": "a measured one from the Crystallography Open Database"}, "notes_on_the_results": {"notes": ["Band gap (r²SCANh): 1.93 eV, direct, at a point near k = (0, 0, 0.45). r²SCAN+rVV10's own gap is 1.34 eV, and its least direct gap is 1.35 eV. Here k is in the reciprocal axes of the conventional cell."]}, "run_times": {"this_calculation": ["r²SCANh single point with band energies (28 atoms, 12 k-points, bands at 11 k-points): 85 s on 32 vCPUs (AMD EPYC)."]}}